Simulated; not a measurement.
{"formula": "SmHIBr", "space_group": "R3m", "property": "one free layer's structure and bands, and the energy to peel it off the crystal", "method": {"name": "r²SCAN+rVV10, with HSE06 for the gap that is marked so", "program": "our DFT code", "known_error": "In our tests its exfoliation energies lay within the wide scatter of measurements for three crystals and 35% under the one measurement for a fourth, the gaps of 11 monolayers were on average a fifth narrower than tunnelling spectra give on a substrate (which itself narrows them), and the ionisation energies of three dichalcogenides were within 0.15 eV of the usual values on a substrate, so that with the narrow gaps their affinities came out 0.4 to 0.6 eV too large, while wide-gap BN's ionisation energy was 1.5 eV too small. Those tests were all without HSE06."}, "notes": ["The layer is polar, so its ionisation energies and affinities are for its lower face and then its upper one, by the heights in its structure.", "The band edges leave out the 4f levels of Sm, which may really lie in the gap and set the ionisation energy or the affinity.", "The layer's values leave out spin–orbit coupling, which can narrow a gap by several tenths of an eV, and move its edges, where they have I states.", "The shortest contact between the crystal's layers is I–Br.", "The layer was relaxed with about 14 Å of vacuum between its images, keeping its symmetry, and wasn't tested for distortions or unstable vibrations. Its cell is converged to about 0.3% by its stress, with any steps made between relaxations in fixed cells.", "The space group and the ground state are the bulk crystal's, as are the sizes of the errors in the later notes, though their warnings about the method hold for the layer too.", "The remaining notes are on the crystal's structure and ground state.", "Sm is calculated as trivalent, with its 4f electrons held in the core, so their moment and levels are left out. Its PAW file is pslibrary's, regenerated with an added f projector that was set by agreement with VASP.", "Sm's empty 4f level may really lie below the conduction band, and narrow the gap.", "The gap in r²SCAN+rVV10 is usually too narrow, unless a real 4f level lies inside it.", "With spin–orbit coupling a gap in r²SCAN+rVV10 is usually too narrow, so it needn't be nearer the real one than the gap without.", "The ground state's values with spin–orbit coupling are our DFT code's without it, plus the changes that VASP finds in r²SCAN, since our DFT code can't add it with our PAW files that hold 4f electrons in the core."], "caution": "Some of these results are doubtful; see the notes after them.", "structure": {"free_layer": {"layer_group_in_its_standard_setting": "p3m1", "cell": {"a": 3.984, "b": 3.984, "gamma": 120.0}, "columns": ["element", "x", "y", "height_Å"], "atoms": [["Sm", 0.3333, 0.6667, -0.139], ["H", 0.6667, 0.3333, -0.101], ["I", 0.0, 0.0, 2.034], ["Br", 0.0, 0.0, -2.034]], "relaxed_in": "r²SCAN+rVV10"}, "bulk_crystal": {"cell": {"a": 3.984, "c": 22.15}, "sites": [["Sm", "3a", 0, 0, 0], ["H", "3a", 0, 0, 0.3347], ["I", "3a", 0, 0, 0.7645], ["Br", "3a", 0, 0, 0.581]], "relaxed_in": "r²SCAN+rVV10", "starting_structure": "a calculated one from the Alexandria database"}}, "values": {"exfoliation_energy_meV_per_Å2": 14.1, "exfoliation_energy_meV_per_atom": 48, "layer_band_gap_eV": 3.91, "layer_gap_is_direct": null, "layer_least_direct_gap_eV": 3.96, "layer_least_direct_gap_at": "a point 0.2 of the way from Γ to K", "layer_band_gap_hse06_eV": 4.42, "layer_ionisation_energy_eV": [6.76, 6.58], "layer_electron_affinity_eV": [2.85, 2.67], "layer_step_in_vacuum_level_eV": 0.18, "layer_magnetic_order_without_4f_moments": "none", "layer_thickness_between_outermost_nuclei_Å": 4.07, "layer_strain_when_freed_percent": 0.0, "layer_spacing_in_the_crystal_Å": 7.38, "shortest_contact_between_layers_Å": 4.04}, "ground_state": {"method": "r²SCAN+rVV10", "program": "our DFT code", "energy_above_hull_meV_per_atom": 5, "magnetic_order_without_4f_moments": "none"}, "notes_on_the_results": {"notes": ["The layer's gap comes out indirect, with its valence top at a point 0.1 of the way from Γ to K and its conduction bottom at a point 0.3 of the way from Γ to K, but by under 0.1 eV, too little for the method to settle.", "In HSE06, by our DFT code, at the same positions and without spin–orbit coupling or a dipole correction, the layer's gap is 4.42 eV, direct or nearly so. The crystal's gap in HSE06 is 4.06 eV.", "The remaining notes are on the crystal's structure and ground state.", "The ground state's band edges weren't searched for again with spin–orbit coupling, so its gap with that may be too wide."]}, "run_times": {"this_property": ["Our DFT code, r²SCAN+rVV10 single point, 6 runs (4 atoms): from 6 s (36 k-points, cell with vacuum) to 10 s (144 k-points) on 4 vCPUs (Intel Xeon), summing to 44 s.", "Our DFT code, r²SCAN+rVV10 relaxation in a fixed cell, 3 runs (4 atoms): from 7 s (36 k-points, cell with vacuum, 4 steps) to 10 s (144 k-points, 3 steps) on 4 vCPUs (Intel Xeon), summing to 25 s.", "Our DFT code, r²SCAN+rVV10 single point with band energies, 2 runs (4 atoms, 36 k-points, cell with vacuum): 13 s (bands at 54 k-points) and 21 s (bands at 56 k-points) on 4 vCPUs (Intel Xeon).", "Our DFT code, HSE06 single point with band energies, 2 runs (4 atoms, bands at 3 k-points): 26 s (25 k-points, cell with vacuum) and 29 s (50 k-points) on 16 vCPUs (Intel Xeon).", "Together these used 22 vCPU-minutes."]}}